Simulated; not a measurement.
{"formula": "Ca4AsSe2I", "space_group": "P2/m", "property": "effective masses", "method": {"name": "r²SCAN+rVV10 without spin–orbit coupling or phonons, as the bare bands' conductivity masses, averaged over each edge's carriers at 300 K", "program": "The DFT code and BoltzTraP2 26.3.1", "known_error": "In our tests against HSE06 with spin–orbit coupling, r²SCAN's mean masses were 8% off for the electrons of 12 semiconductors and 13% off for the holes of nine, which were mostly too light."}, "notes": ["A carrier's mass is the harmonic mean over directions.", "The distance to the next band is the least at one k-point, among the states within 0.1 eV of the edge.", "Spin–orbit coupling on its heavy atoms can change the masses markedly."], "caution": "The crystal's structure or ground state is in some doubt; see the notes after the results.", "structure": {"cell": {"a": 7.366, "b": 4.278, "c": 7.423, "beta": 108.74}, "sites": [["Ca", "2m", 0.2673, 0, 0.7813], ["Ca", "2n", 0.2495, 0.5, 0.2294], ["As", "1a", 0, 0, 0], ["Se", "1e", 0.5, 0.5, 0], ["Se", "1g", 0.5, 0, 0.5], ["I", "1f", 0, 0.5, 0.5]], "relaxed_in": "r²SCAN+rVV10", "starting_structure": "a calculated one from the Alexandria database"}, "values": {"electron_mass_mₑ": 0.42, "electron_masses_by_direction_mₑ": {"along b": 0.29, "along [101]": 0.31, "along [10−1]": 1.9}, "electron_density_of_states_mass_mₑ": 0.54, "effective_density_of_conduction_states_at_300_K_per_cm3": 9.9e+18, "conduction_bottom_at": "Γ", "distance_to_the_next_conduction_band_eV": 1.49, "hole_mass_mₑ": 0.58, "hole_masses_by_direction_mₑ": {"along b": 0.24, "at 15° from [101]": 1.7, "at 15° from [10−1]": 2.5}, "hole_density_of_states_mass_mₑ": 0.87, "effective_density_of_valence_states_at_300_K_per_cm3": 2e+19, "valence_top_at": "Γ", "distance_to_the_next_valence_band_eV": 0.25}, "ground_state": {"method": "r²SCAN+rVV10", "program": "dft", "energy_above_hull_meV_per_atom": 65, "magnetic_order": "none"}, "notes_on_the_results": {"notes": ["The remaining notes are on the crystal's structure and ground state.", "At its size, the gap in r²SCAN+rVV10 is typically 20 to 40% too narrow, by our tests, and can be under half the real one."]}, "run_times": {"this_property": ["r²SCAN+rVV10 single point with band energies, 6 runs (8 atoms, 120 k-points): from 6 s (bands at 72 k-points) to 19 s (bands at 242 k-points) on 16 vCPUs (Intel Xeon), summing to 72 s.", "BoltzTraP2, band interpolation and Boltzmann transport (8 atoms, 4 bands, 586 irreducible k-points): 27 s on 4 vCPUs (Intel Xeon).", "Together these used 21 vCPU-minutes."]}}